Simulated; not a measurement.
{"formula": "MgW2O6", "space_group": "Pmn2_1", "property": "band gap and magnetic moments under pressure", "method": {"name": "r²SCAN+U (U = 3 eV on W), from cells of slightly less and more volume with the shape and atoms relaxed, at 0 K", "program": "dft", "known_error": "In our tests of r²SCAN on nine mostly stiff crystals without moments, the gap's dE/d ln V was on average 1.0 eV from the measured one and its dE/dP 7 meV per GPa, though a soft crystal's error per GPa can be many times that, and those tests say nothing of a magnet's slopes."}, "notes": ["The slopes leave out spin–orbit coupling, which can change them.", "The remaining notes are on the crystal's structure and ground state.", "The gap in r²SCAN+U may be too narrow, but a U on Mo or W can also open a gap in a crystal that is really a metal.", "The magnetic orders were compared without spin–orbit coupling, which is strong on W, and can change which is lowest.", "r²SCAN+U can choose the wrong magnetic order, or give one to a crystal that really has none.", "A U can give moments to a compound with one d electron that really has none, as it does the metal SrVO₃, and VO₂, whose ions really pair."], "caution": "Some of these results are doubtful; see the notes after them.", "values": {"gap_slope_with_pressure_meV_per_GPa": -15.8, "gap_slope_with_log_volume_eV": 2.21, "least_direct_gap_slope_with_log_volume_eV": null, "log_moment_slope_with_log_volume": 0.22, "hydrostatic_bulk_modulus_GPa": 140}, "structure": {"cell": {"a": 7.517, "b": 5.439, "c": 5.093}, "sites": [["Mg", "2a", 0, 0.1779, 0], ["W", "4b", 0.2463, 0.7412, 0.0185], ["O", "2a", 0, 0.2707, 0.387], ["O", "2a", 0, 0.7946, 0.1304], ["O", "4b", 0.1824, 0.4463, 0.8584], ["O", "4b", 0.1914, 0.9839, 0.7499]], "relaxed_in": "r²SCAN+U (U = 3 eV on W)", "starting_structure": "a calculated one from the Alexandria database"}, "ground_state": {"method": "r²SCAN+U", "program": "dft", "energy_above_hull_meV_per_atom": 133, "band_gap_eV": 0.83, "band_gap_with_spin_orbit_eV": 0.72, "magnetic_order": "antiferromagnetic"}, "notes_on_the_results": {"notes": ["With 2% less and more volume (steps of 0.02 in ln V), and the shape and atoms relaxed, in the same magnetic order, the pressure changes by +2.93 and −2.66 GPa, which is a bulk modulus of 140 GPa. Each 1% of volume changes a by 0.26%, b by 0.37% and c by 0.36%.", "The r²SCAN+U gap changes by −43 meV when squeezed and by +46 meV when stretched, so dE/d ln V is 2.21 eV and dE/dP is −15.8 meV per GPa.", "The least direct gap changes by −15 meV when squeezed and by +25 meV when stretched. Those make no single slope. The squeezed side alone gives a dE/d ln V of 0.77 eV and the stretched side 1.23, and neither counts as a result.", "The integral of the spin density's size, which is 0.22 μB per atom, changes by −0.44% when squeezed and by +0.43% when stretched, so d ln m/d ln V is 0.22.", "The remaining notes are on the crystal's structure and ground state.", "Against the structure on which the magnetic orders were first compared, the lowest one's relaxation strains the crystal by up to 1.4% and shifts atoms by up to 0.07 Å."]}, "run_times": {"this_property": ["r²SCAN+U relaxation in a fixed cell, 6 runs (18 atoms, 200 k-points, spin-polarised): from 54 s (3 steps) to 2.1 min (8 steps) on 16 vCPUs (AMD EPYC), summing to 9.9 min.", "r²SCAN+U single point with band energies, 3 runs (18 atoms, 200 k-points, spin-polarised): from 33 s (bands at 57 k-points) to 36 s (bands at 70 k-points) on 16 vCPUs (AMD EPYC), summing to 1.8 min.", "Together these used 3.1 vCPU-hours."]}}